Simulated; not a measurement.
{"formula": "CdSn2Br6", "space_group": "R-3m", "property": "effective masses", "method": {"name": "r²SCAN+rVV10 without spin–orbit coupling or phonons, as the bare bands' conductivity masses, averaged over each edge's carriers at 300 K", "program": "The DFT code and BoltzTraP2 26.3.1", "known_error": "We have no test on bands as narrow as its holes', whose masses depend strongly on the functional, and whose real carriers often hop as small polarons, while in our tests the electrons' masses of 12 semiconductors were 8% off HSE06's."}, "notes": ["A carrier's mass is the harmonic mean over directions.", "The distance to the next band is the least at one k-point, among the states within 0.1 eV of the edge.", "Spin–orbit coupling on its heavy atoms can change the masses markedly.", "Coordinates of k are in the reciprocal axes of the conventional cell.", "The remaining notes are on the crystal's structure and ground state.", "The gap of a halide in r²SCAN+rVV10 is typically 25 to 35% too narrow, by our tests."], "values": {"electron_mass_mₑ": 0.39, "electron_masses_by_direction_mₑ": {"in the ab plane": 0.31, "along c": 0.74}, "electron_density_of_states_mass_mₑ": 0.39, "effective_density_of_conduction_states_at_300_K_per_cm3": 6.1e+18, "conduction_bottom_at": "Γ", "distance_to_the_next_conduction_band_eV": 0.11, "hole_mass_mₑ": 3.6, "hole_masses_by_direction_mₑ": {"in the ab plane": 3.7, "along c": 3.5}, "hole_density_of_states_mass_mₑ": 7.6, "effective_density_of_valence_states_at_300_K_per_cm3": 5.2e+20, "valence_top_at": "near k = (0.03, 0.07, 0.17)", "distance_to_the_next_valence_band_eV": 0.0}, "structure": {"cell": {"a": 4.16, "c": 57.436}, "sites": [["Cd", "3a", 0, 0, 0], ["Sn", "6c", 0, 0, 0.443], ["Br", "6c", 0, 0, 0.0791], ["Br", "6c", 0, 0, 0.1931], ["Br", "6c", 0, 0, 0.3076]], "relaxed_in": "r²SCAN+rVV10", "starting_structure": "a calculated one, made by putting other elements into a structure from the Materials Project or the Crystallography Open Database and relaxing it with the learned potential PET-OMat"}, "ground_state": {"method": "r²SCAN+rVV10", "program": "dft", "energy_above_hull_meV_per_atom": 48, "magnetic_order": "none"}, "notes_on_the_results": {"notes": ["The remaining notes are on the crystal's structure and ground state.", "Another structure of this formula, one from Alexandria in space group C2/m, lies 37 meV per atom below the crystal."]}, "run_times": {"this_property": ["r²SCAN+rVV10 single point with band energies, 2 runs (9 atoms, 49 k-points): 6 s (bands at 1 k-point) and 11 s (bands at 28 k-points) on 4 vCPUs (Intel Xeon).", "r²SCAN+rVV10 single point with band energies, 5 runs (9 atoms, 49 k-points): from 8 s (bands at 72 k-points) to 21 s (bands at 140 k-points) on 16 vCPUs (Intel Xeon), summing to 64 s.", "BoltzTraP2, band interpolation and Boltzmann transport (9 atoms, 5 bands, 466 irreducible k-points): 13 s on 4 vCPUs (AMD EPYC).", "Together these used 19 vCPU-minutes."]}}